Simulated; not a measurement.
{"formula": "YMgPt2", "space_group": "P4/mmm", "property": "plasma frequency and Fermi velocity", "method": {"name": "r²SCAN", "program": "The DFT code and BoltzTraP2 26.3.1", "known_error": "In our tests on 28 metals, its plasma frequencies missed the measured ones by 13% in the median and were mostly too high, most of all in the magnets Fe and FeSn, at 1.7 and 2.6 times the measured."}, "notes": ["BoltzTraP2 interpolated the bands from 630 irreducible k-points. The sums over the Fermi surface are at 300 K, without spin–orbit coupling. The plasma frequency is Drude's, unscreened. All electrons are taken to have one mean free path λ, which isn't calculated. Correlations that make electrons heavier are left out."], "values": {"plasma_frequency_eV": 6.54, "rms_fermi_velocity_1e5_m_per_s": 9.14, "resistivity_times_mean_free_path_1e-16_ohm_m2": 11.1, "lowest_plasma_frequency_eV": 5.76, "highest_plasma_frequency_eV": 6.9, "resistivity_times_mean_free_path_along_best_axis_1e-16_ohm_m2": 10.1, "resistivity_times_mean_free_path_along_worst_axis_1e-16_ohm_m2": 13.8}, "structure": {"cell": {"a": 4.663, "c": 3.431}, "sites": [["Y", "1a", 0, 0, 0], ["Mg", "1c", 0.5, 0.5, 0], ["Pt", "2e", 0, 0.5, 0.5]], "relaxed_in": "r²SCAN", "starting_structure": "a calculated one from the Alexandria database"}, "ground_state": {"method": "r²SCAN", "program": "dft", "energy_above_hull_meV_per_atom": 100, "magnetic_order": "none"}, "notes_on_the_results": {"notes": ["The plasma frequency is 6.90 eV in the ab plane and 5.76 along c, with a root mean square of 6.54. On their own k-mesh, these sums have 0.37 states per eV and atom at the Fermi level.", "The resistivity times λ is 10.1 × 10⁻¹⁶ Ω m² in the ab plane and 13.8 along c, with a harmonic mean of 11.1.", "The remaining notes are on the crystal's structure and ground state.", "Another structure of this formula, one built by analogy with a form of TmMgPt₂, in space group Fm-3m, lies 28 meV per atom below the crystal."]}, "run_times": {"this_property": ["r²SCAN single point with band energies, 5 runs (4 atoms, 588 k-points): from 9 s (bands at 105 k-points) to 13 s (bands at 630 k-points) on 4 vCPUs (Intel Xeon), summing to 54 s.", "BoltzTraP2, band interpolation and Boltzmann transport, 3 runs (4 atoms, 4 bands): from 9 s (105 irreducible k-points) to 10 s (630 irreducible k-points) on 4 vCPUs (AMD EPYC), summing to 29 s.", "Together these used 5.5 vCPU-minutes."]}}